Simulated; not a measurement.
{"formula": "CeEuN2", "space_group": "R-3m", "property": "Mössbauer parameters", "of": {"nucleus": "151Eu"}, "method": {"name": "r²SCAN", "program": "dft", "known_error": "In our tests its isomer shifts missed 26 measured ones by 1.3 mm/s on average, of a range of 14."}, "notes": ["The parameters are for atoms at rest. Velocities are for the γ ray of 21.54 keV. The coupling is eQVzz, for the ground level's tabulated quadrupole moment Q of +903 mb (Stone, IAEA, INDC(NDS)-0833, 2021).", "The isomer shift is against EuF₃, from the density at the nucleus by a straight line that is fitted to the measured shifts of 26 sites. It spreads the shifts of Eu(II) about half as widely again as they are measured. For Eu(III) it has held only in oxides and a fluoride. Beside Cl and Br, r²SCAN left that ion partly divalent, and its shift 4 mm/s too low. We haven't compared this nucleus's calculated couplings with measured ones.", "Spin–orbit coupling is left out, which can move the gradients at and beside Ce and Eu. In our tests it moved some heavy elements' by next to nothing, and Bi's in Bi₂Se₃ by over half.", "The gradients are those of the magnetic state, whose order, uneven filling of the orbitals or slight distortion can give a site a gradient or an asymmetry that the structure's symmetry forbids.", "In a metal, Eu that is really trivalent or of intermediate valence can come out too nearly divalent, with a shift that is several mm/s too low.", "The remaining notes are on the crystal's structure and ground state.", "r²SCAN leaves the 4f electron of trivalent Ce at the Fermi level, which can make an insulator a metal. A partly filled 4f shell has several states in r²SCAN, and a calculation can end in one that is up to 0.1 eV per atom above the lowest. r²SCAN can make the volume of a compound of divalent Eu 5% too small.", "r²SCAN can choose the wrong magnetic order in a metal."], "caution": "The crystal's structure or ground state is in some doubt; see the notes after the results.", "structure": {"cell": {"a": 3.596, "c": 17.54}, "sites": [["Ce", "3a", 0, 0, 0], ["Eu", "3b", 0, 0, 0.5], ["N", "6c", 0, 0, 0.2586]], "relaxed_in": "r²SCAN", "starting_structure": "a calculated one from the Alexandria database"}, "values": {"sites": {"Eu": {"isomer_shift_mm_per_s": -5.6, "quadrupole_coupling_mm_per_s": -6.66, "Vzz_1e21_V_per_m2": -5.3, "asymmetry": 0, "Vzz_axis": "along c"}}}, "ground_state": {"method": "r²SCAN", "program": "dft", "energy_above_hull_meV_per_atom": 0, "magnetic_order": "ferromagnetic"}, "notes_on_the_results": {"notes": ["No hyperfine field is given, since in our tests at Eu and Gd its contact part was 3 to 8 times the whole measured field.", "The remaining notes are on the crystal's structure and ground state.", "r²SCAN puts europium's filled 4f states too high, which often closes a gap, and then makes its magnetic order unreliable. In that functional the crystal's electrons nearly fill whole bands, so the real one may well be a semiconductor."]}, "run_times": {"this_property": ["r²SCAN single point with electric field gradients, 2 runs (4 atoms, spin-polarised): 74 s (6,912 k-points) and 4.8 min (16,384 k-points) on 16 vCPUs (Intel Xeon)."]}}